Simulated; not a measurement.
{"formula": "C8H16O4", "space_group": "I4", "property": "spin–orbit splittings at the band edges", "method": {"name": "r²SCAN with spin–orbit coupling", "program": "dft", "known_error": "In our tests on 11 semiconductors with no atom heavier than tellurium, r²SCAN's split-off energies were typically 5% under the measured ones (in Carrier and Wei, arXiv:cond-mat/0403409), while its gaps are usually too narrow, and its spin splittings have had only one test against measurement (Sakano et al., arXiv:1205.3005)."}, "notes": ["The bands, and so the gap, were made self-consistent with spin–orbit coupling, with no atom moved.", "Coordinates of k are in the reciprocal axes of the conventional cell.", "The remaining notes are on the crystal's structure and ground state.", "In a crystal of molecules, the gap in r²SCAN+rVV10 was typically 35 to 45% narrower than by G₀W₀ in our tests."], "caution": "The crystal's structure or ground state is in some doubt; see the notes after the results.", "values": {"r²SCAN_gap_without_the_coupling_eV": 7.02, "r²SCAN_gap_with_the_coupling_eV": 7.02, "valence_top_at": "zone-boundary point k = (0.5, 0.5, 0.5)", "conduction_bottom_at": "Γ", "valence_spin_splitting_meV": 0, "conduction_spin_splitting_meV": 0, "conduction_spin_splitting_coefficient_α_eV_Å": "under 0.05"}, "structure": {"cell": {"a": 10.316, "c": 3.996}, "sites": [["C", "8c", 0.0492, 0.1583, 0], ["C", "8c", 0.0922, 0.2951, 0.073], ["H", "8c", 0.0221, 0.364, 0.9723], ["H", "8c", 0.0428, 0.1378, 0.7308], ["H", "8c", 0.0983, 0.3086, 0.3436], ["H", "8c", 0.1869, 0.3144, 0.9633], ["O", "8c", 0.0749, 0.8575, 0.1455]], "relaxed_in": "r²SCAN+rVV10", "starting_structure": "a measured one from the Crystallography Open Database"}, "ground_state": {"method": "r²SCAN+rVV10", "program": "dft", "energy_above_hull_meV_per_atom": 154, "magnetic_order": "none"}, "notes_on_the_results": {"notes": ["Without the coupling, neither edge is a threefold level that lies clear of the other bands, so no split-off energy is given.", "Spins at the valence edge: the band's two branches lie within 1 meV of each other. The edge is a valley away from the k-points at which time reversal makes them meet, so it has no linear coefficient.", "Spins at the conduction edge: the band's two branches lie within 1 meV of each other. Near Γ they have no splitting that is linear in k, or one with a coefficient under 0.05 eV Å.", "The remaining notes are on the crystal's structure and ground state.", "Its volume ends 6% smaller than in the measured structure from which it began. The calculation leaves out thermal and zero-point expansion.", "Another structure of this formula, a measured one (COD 7225252) in space group P-1, made of separate C₄H₈O₂ molecules, lies 23 meV per atom below the crystal."]}, "run_times": {"this_property": ["r²SCAN single point (28 atoms, 48 k-points): 10 s on 4 vCPUs (Intel Xeon).", "r²SCAN single point (28 atoms, 180 k-points): 7 s on 16 vCPUs (Intel Xeon).", "r²SCAN single point with band energies (28 atoms, 48 k-points, bands at 67 k-points): 8 s on 16 vCPUs (Intel Xeon).", "r²SCAN single point with band energies (28 atoms, 48 k-points, bands at 7 k-points): 13 s on 4 vCPUs (Intel Xeon).", "r²SCAN+SOC single point with band energies (28 atoms, 48 k-points, with a search for the band edges over many further k-points): 26 s on 16 vCPUs (Intel Xeon).", "Together these used 12 vCPU-minutes."]}}